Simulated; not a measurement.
{"formula": "PtAu2F8", "space_group": "P-1", "property": "Mössbauer parameters", "of": {"nucleus": "197Au"}, "method": {"name": "r²SCAN+rVV10", "program": "dft", "known_error": "Those of linear gold(I) were 11 to 38% too small, and those of square-planar gold(III) up to 1.9 mm/s off, most of all where the measured one is near zero."}, "notes": ["Spin–orbit coupling is left out, which can move the gradients at and beside Pt and Au. In our tests it moved some heavy elements' by next to nothing, and Bi's in Bi₂Se₃ by over half.", "The line was fitted to shifts from −1.47 to +2.45 mm/s, so one outside that range may be further off."], "caution": "The crystal's structure or ground state is in some doubt; see the notes after the results.", "structure": {"cell": {"a": 5.386, "b": 5.648, "c": 6.161, "alpha": 82.35, "beta": 76.6, "gamma": 56.22}, "sites": [["Pt", "1a", 0, 0, 0], ["Au", "2i", 0.2531, 0.5163, 0.5904], ["F", "2i", 0.1634, 0.93, 0.2663], ["F", "2i", 0.2153, 0.4015, 0.32], ["F", "2i", 0.2862, 0.614, 0.8807], ["F", "2i", 0.2661, 0.1193, 0.8391]], "relaxed_in": "r²SCAN+rVV10", "starting_structure": "a calculated one from the Alexandria database"}, "values": {"sites": {"Au": {"isomer_shift_mm_per_s": null, "quadrupole_splitting_mm_per_s": -3.89, "Vzz_1e21_V_per_m2": -36.5, "asymmetry": 0.15, "Vzz_axis": "at 87° to its shortest bond (to F)"}}}, "ground_state": {"method": "r²SCAN+rVV10", "program": "dft", "energy_above_hull_meV_per_atom": 46, "magnetic_order": "none"}, "notes_on_the_results": {"notes": ["The parameters are for atoms at rest. Velocities are for the γ ray of 77.3 keV. The splitting has the sign of eQVzz, for the ground level's tabulated quadrupole moment Q of +547 mb (Stone, IAEA, INDC(NDS)-0833, 2021).", "At Au the isomer shift comes out as −2.37 mm/s.", "By Löwdin's projections in the DFT code, Au's d orbitals hold 9.16 electrons, and dxy + dx²−y² − (dxz + dyz)/2 − dz² is −0.66, with z along the axis of Vzz. These counts move charge from anions to cations, so they compare only between sites with like neighbours, and to about 0.03 electron. A positive imbalance makes Vzz more positive, but uneven p orbitals, which aren't counted, often outweigh it.", "The isomer shift is against a source in Pt, from the density at the nucleus by a straight line that is fitted to the measured shifts of 12 sites. It misses those by nearly a fifth of their range, so the shift isn't given as a value.", "The remaining notes are on the crystal's structure and ground state.", "In r²SCAN+rVV10, a gap as narrow as this crystal's is often half the real one, or less."]}, "run_times": {"this_property": ["r²SCAN+rVV10 single point with electric field gradients (11 atoms, 252 k-points): 49 s on 4 vCPUs (Intel Xeon).", "r²SCAN+rVV10 single point (11 atoms, 252 k-points): 14 s on 16 vCPUs (AMD EPYC).", "Together these used 7.0 vCPU-minutes."]}}